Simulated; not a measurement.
{"formula": "Ta3MoCr8", "space_group": "P3m1", "property": "optical response and colour of a metal", "method": {"name": "r²SCAN", "program": "dft", "known_error": "In our tests on 21 metals, its reflectance near 633 nm missed the measured one by 4 percentage points in the median, but by 19 to 28 in copper, TiN and AuAl₂, and in an earlier test by 38 in VN."}, "notes": ["The spectrum is that of independent particles, without local fields or spin–orbit coupling. The free electrons' damping isn't calculated, but taken as 0.1 eV. The transitions between bands are smeared by 0.1 eV, and their lifetimes, which would smooth peaks and dips, are left out.", "A reflectance is a flat surface's at normal incidence, and the colour is that of its mirror reflection in daylight. They and ε are means over polarisations. The film is free-standing and has that mean ε, and the sunlight is AM1.5G. The sphere is far smaller than the wavelength, and a value for a range is a mean over photon energy.", "The lowest plasmon is taken as the first energy at which ε₁ rises through zero with an ε₂ under 2, or under 5 if that zero is sharp. The strongest peak of energy loss can lie far higher. Over 8 eV ε₁ often grazes zero, so the plasmon can be many eV wide, and another zero could have counted. Its energy hasn't been tested against measurement.", "The remaining notes are on the crystal's structure and ground state.", "r²SCAN puts the magnetic metals Cr, Fe and Co too low in energy beside many of their compounds, so one that has been made can seem unstable, most of all where that element is among its competing phases."], "values": {"unscreened_plasma_energy_of_free_electrons_eV": 2.8, "polarisation_of_plasmon_and_onset": "none, as they are those of the mean ε", "lowest_plasmon_eV": 10.23, "interband_onset_eV": null, "reflectance_percent": {"450 nm": 64, "550 nm": 61, "633 nm": 60, "650 nm": 60}, "permittivity_at_633_nm": {"ε1": 11, "ε2": 38}, "interband_ε2": {"0.5 eV": 98, "0.75 eV": 59, "1 eV": 38, "1.25 eV": 37, "1.5 eV": 36, "2 eV": 38, "3 eV": 26, "5 eV": 14}, "colour_CIELAB": {"L*": 83, "a*": 0, "b*": -2, "C*": 2}, "sunlight_absorbed_by_an_opaque_piece_percent": 38, "daylight_through_a_10_nm_film_percent": 10, "width_of_hyperbolic_range_eV": 0.0, "absorption_of_a_small_sphere_in_water_um2_per_um3": {"400 to 700 nm": 7.5, "700 to 1350 nm": 3.2}, "mean_interband_ε2_from_800_to_2500_nm": 50}, "structure": {"cell": {"a": 4.851, "c": 7.947}, "sites": [["Ta", "1a", 0, 0, 0], ["Ta", "1a", 0, 0, 0.3832], ["Ta", "1b", "1/3", "2/3", 0.5054], ["Mo", "1b", "1/3", "2/3", 0.8864], ["Cr", "1c", "2/3", "1/3", 0.4454], ["Cr", "1c", "2/3", "1/3", 0.9421], ["Cr", "3d", 0.4966, 0.5034, 0.1927], ["Cr", "3d", 0.8365, 0.1635, 0.6948]], "relaxed_in": "r²SCAN", "starting_structure": "a calculated one from the Alexandria database"}, "ground_state": {"method": "r²SCAN", "program": "dft", "energy_above_hull_meV_per_atom": 179, "magnetic_order": "none"}, "notes_on_the_results": {"notes": ["The mean ε₁ first rises through zero at 0.41 eV, but with an ε₂ of 117 that is too damped to count as a plasmon. The lowest zero that is sharp, or has little loss, is the plasmon at 10.23 eV.", "The mean ε₂ of the transitions between bands is already over 1 at 0.3 eV, the lowest energy that is looked at, so no onset is given. A clear window, in which it stays under 1 just above the plasmon, is looked for only where the plasmon lies under 5 eV.", "The absorption of a small sphere of it in water has no strong, clear peak between 0.5 and 5 eV, but rises to 33 μm² per μm³ by 5 eV. The sphere's plasmon needs ε₁ near −3.5 and a small ε₂.", "From 0.39 eV to 0.67 eV, ε₁ is negative for one polarisation and positive for another, and that is the widest of several such stretches. But to count as hyperbolic it has to be larger in size than ε₂ in both, and no such range is 0.05 eV wide. Within that stretch it comes nearest at 0.58 eV, where ε is −8.9 + 96i across c and 7.4 + 89i along c."]}, "run_times": {"this_property": ["r²SCAN single point with independent-particle optics (12 atoms, 450 k-points, 195 bands, k·p interpolation between the k-points): 3.1 min on 4 vCPUs (AMD EPYC)."]}}